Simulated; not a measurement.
{"material": "4 layers of MoSe₂, stacked as AbA CaC AcA CaC", "series": ["4 layers of MoSe₂: the stacking changes"], "method": "Plane-wave PAW DFT in VASP, with static nuclei and a dipole correction, for a free-standing stack. It's relaxed in r²SCAN+rVV10 at 380 eV and 12×12 k-points, and again in each of rev-vdW-DF2, optB86b-vdW and LDA, on that method's own lattice. The lattice is the lone layer's. HSE06-D3(BJ) gives single points on the r²SCAN+rVV10 structures, at 350 eV and 6×6 k-points. Levels are generalised Kohn–Sham ones, on the mesh and the lines of symmetry, or for HSE06 on its mesh and at the main method's edges and valleys. Spin–orbit coupling is left out unless it's named, and starts with spin were tried in r²SCAN+rVV10. Each layer's type of structure is assumed, and it may never have been made in that form. The stacking is chosen, and keeps its threefold symmetry. It needn't be the lowest. The FFT grids are set by hand, so that compared runs share them, and VASP warns wherever one is under its accurate size.", "definitions": "A stacking's letters are its planes' sites from the bottom, with capitals for the anions and a space between layers. Two layers are parallel if the sites run the same way from the first plane of each to its second. The binding energy is against the layers alone on the same lattice, per area of one interface, and a spacing is between the facing planes of atoms. The potential's step is the electrostatic potential in the vacuum above less that below, and so is positive where the dipole points up. An electron's vacuum level is that much higher below than above. The polarisation is the dipole per area, which is ε₀ times the step. The moved electrons are those that cross the middle of a gap as the layers are put together.", "known_errors": ["Against measurements, r²SCAN+rVV10's mean absolute error, as a share of their mean, is 16% for the steps of BN's and four dichalcogenides' parallel stacks of 2 to 6 layers (chiefly Wang et al., arXiv:2108.07659, and Cao et al., arXiv:2407.20303; 14 values, mostly too low; 18% in changes between like cases, with 13 of 16 the right way; mark met); 0.3% for hexagonal layers' lattice constants, against their bulk crystals' (11 values, mostly too high; 2.2% in changes between like cases, with 53 of 53 the right way; mark met); 1.6% for the distances between layers' middles, against their bulk crystals' (13 values, mostly too high; 3.4% in changes between like cases, with 67 of 67 the right way; mark met). The marks are our own, and were set beforehand.", "r²SCAN+rVV10's steps are 10% off measured ones in bilayers and 20% in thicker stacks, for BN and dichalcogenides. It puts MoS₂'s above those of WS₂, MoSe₂ and WSe₂, where the one study of all four puts it lowest.", "The LDA has no long-range dispersion. Its binding energies in an early sample of bilayers differ from r²SCAN+rVV10's by 34% (144 cases, mostly below, and 50% at worst).", "Band edges and gaps weren't checked against measurements. These methods' gaps, HSE06's included, are usually under a free layer's quasiparticle gap."], "layers": [{"layer": "MoSe₂", "structure": "trigonal prismatic (H)", "r²SCAN+rVV10": {"own_lattice_constant_A": 3.302, "strain_percent": 0.0, "size_of_its_own_step_V": 0.0}}], "each_layer_against_the_one_below": ["parallel", "antiparallel", "antiparallel"], "lattice_constant_A": {"r²SCAN+rVV10": 3.302, "rev-vdW-DF2": 3.294, "optB86b-vdW": 3.291, "LDA": 3.244}, "binding_energy_meV_per_A2": {"r²SCAN+rVV10": 21.99, "LDA": 13.34}, "spacings_from_the_bottom_A": {"r²SCAN+rVV10": [3.254, 3.248, 3.255], "rev-vdW-DF2": [3.156, 3.165, 3.163], "optB86b-vdW": [3.167, 3.175, 3.173], "LDA": [3.045, 3.053, 3.047]}, "potential's_step_mV": {"r²SCAN+rVV10": 48.8, "rev-vdW-DF2": 54.7, "optB86b-vdW": 52.2, "LDA": 68.7, "HSE06-D3(BJ)": 47.0}, "methods_agree_on_its_sign": "yes", "polarisation_pC_per_m": {"r²SCAN+rVV10": 0.432, "rev-vdW-DF2": 0.484, "optB86b-vdW": 0.462, "LDA": 0.608, "HSE06-D3(BJ)": 0.416}, "rise_of_the_mean_potential_at_the_atoms_from_each_layer_to_the_next_mV": {"r²SCAN+rVV10": [54.2, 0.5, -7.4], "rev-vdW-DF2": [61.7, 0.6, -9.7], "rev-vdW-DF2 with spin–orbit coupling": [61.5, 0.6, -9.5], "optB86b-vdW": [58.6, 0.6, -8.8], "LDA": [78.7, 1.0, -13.6], "HSE06": [53.0, 0.3, -7.5]}, "electrons_moved_up_across_each_gap_1e12_per_cm2": {"r²SCAN+rVV10": [-1.56, 0.01, 0.09]}, "gap_eV": {"r²SCAN+rVV10": 1.117, "rev-vdW-DF2": 0.932, "rev-vdW-DF2 with spin–orbit coupling": 0.92, "optB86b-vdW": 0.956, "LDA": 0.838, "HSE06": 1.535}, "valence_and_conduction_edges_against_the_vacuum_above_eV": {"r²SCAN+rVV10": [-5.246, -4.129], "rev-vdW-DF2": [-5.241, -4.309], "rev-vdW-DF2 with spin–orbit coupling": [-5.224, -4.304], "optB86b-vdW": [-5.205, -4.249], "LDA": [-5.194, -4.355], "HSE06": [-5.446, -3.911]}, "their_places": {"r²SCAN+rVV10": ["Γ, with 14%, 43%, 35% and 8% on the layers from the bottom", "0.56 of the way from Γ to K, with 8%, 34%, 41% and 17% on the layers from the bottom"], "rev-vdW-DF2 with spin–orbit coupling": ["Γ, with 16%, 45%, 33% and 7% on the layers from the bottom", "0.56 of the way from Γ to K, with 10%, 36%, 38% and 17% on the layers from the bottom"], "HSE06": ["Γ, with 14%, 43%, 36% and 8% on the layers from the bottom", "0.56 of the way from Γ to K, with 8%, 34%, 41% and 17% on the layers from the bottom"]}, "r²SCAN+rVV10_structure": {"cell_A": [[2.8598, -1.6511, 0.0], [2.8598, 1.6511, 0.0], [0.0, 0.0, 37.0]], "fractional_positions": {"Se": "0.0000 0.0000 0.1885; 0.0000 0.0000 0.2783; 0.6667 0.6667 0.3663; 0.6667 0.6667 0.4561; 0.0000 0.0000 0.5439; 0.0000 0.0000 0.6337; 0.6667 0.6667 0.7217; 0.6667 0.6667 0.8115", "Mo": "0.3333 0.3333 0.2334; 0.0000 0.0000 0.4112; 0.6667 0.6667 0.5888; 0.0000 0.0000 0.7666"}}, "run_times": ["r²SCAN+rVV10 relaxation in VASP, 3 runs (3 atoms): 43 to 107 s each on 8 vCPUs (AMD EPYC).", "r²SCAN+rVV10 relaxation in VASP (12 atoms): 562 s on 16 vCPUs (AMD EPYC).", "r²SCAN+rVV10 single point and bands in VASP (12 atoms): 240 s on 32 vCPUs (Intel Xeon).", "rev-vdW-DF2 relaxation in VASP, 3 runs (3 to 12 atoms): 55 to 389 s each on 8 vCPUs (AMD EPYC).", "rev-vdW-DF2 single point and bands in VASP (12 atoms): 146 s on 16 vCPUs (AMD EPYC).", "rev-vdW-DF2 single point and bands with spin–orbit coupling in VASP (12 atoms): 1,032 s on 32 vCPUs (AMD EPYC).", "optB86b-vdW relaxation in VASP, 3 runs (3 to 12 atoms): 57 to 481 s each on 8 vCPUs (AMD EPYC, Intel Xeon).", "optB86b-vdW single point and bands in VASP (12 atoms): 268 s on 16 vCPUs (AMD EPYC).", "LDA relaxation in VASP, 3 runs (3 to 12 atoms): 30 to 451 s each on 8 vCPUs (AMD EPYC).", "LDA single point and bands in VASP (12 atoms): 151 s on 16 vCPUs (AMD EPYC).", "r²SCAN+rVV10 single points with spin in VASP (12 atoms): 766 s on 16 vCPUs (AMD EPYC).", "r²SCAN+rVV10 single points of the layers, together and alone, in VASP (12 atoms): 303 s on 16 vCPUs (AMD EPYC).", "HSE06-D3(BJ) single point in VASP (12 atoms): 847 s on 32 vCPUs (AMD EPYC)."]}